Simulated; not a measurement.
{"formula": "MgAgZn4", "space_group": "F-43m", "property": "phonon-limited electrical resistivity", "method": {"name": "Harmonic phonons and their coupling to the electrons by linear response in r²SCAN, without spin–orbit coupling, and then the Boltzmann equation, whose result our own script scales to the converged plasma energy", "program": "dft", "known_error": "In our tests it gave 0.35 to 1.6 times the measured resistivities of 37 compounds, and typically 0.85 times."}, "notes": ["Mg and Zn are ordered here on sites with like surroundings, over which a real sample may mix them at random. The resistivity is the ordered model's. Scattering by disorder is left out, and can far outweigh the phonons', so the disordered alloy's may be many times higher.", "The mesh of phonons stands for a supercell 12 Å wide. The electrons' smearing of 0.4 eV, with which the phonons were calculated, can hide a weak charge-density wave. For the sums over the Fermi surface, the phonons and their coupling were interpolated onto a much denser mesh.", "The wire is a square one along an edge of the cubic cell, whose walls scatter every electron diffusely. Wires in other directions may differ: in our two tests on cubic metals, they gave up to 7% more in NiAl, and about twice as much in ReO₃.", "In our tests on 20 superconductors, λ in r²SCAN was typically 1.5 times the value inferred from experiment."], "caution": "Some of these results are doubtful; see the notes after them.", "structure": {"cell": {"a": 7.176}, "sites": [["Mg", "4a", 0, 0, 0], ["Ag", "4c", 0.25, 0.25, 0.25], ["Zn", "16e", 0.6249, 0.6249, 0.6249]], "relaxed_in": "r²SCAN", "starting_structure": "a calculated one from the Alexandria database"}, "values": {"resistivity_300K_microohm_cm": 11, "resistivity_rise_300K_percent_per_K": 0.35, "resistivity_77K_microohm_cm": 2.0, "resistivity_of_8nm_wire_along_best_of_three_axes_300K_microohm_cm": 26, "current_weighted_mean_free_path_300K_nm": 13, "drude_lifetime_300K_fs": 11, "electronic_thermal_conductivity_by_wiedemann_franz_300K_W_per_m_K": 66, "plasma_energy_eV": 6.3, "root_mean_square_fermi_speed_1e6_m_per_s": 0.97, "states_of_both_spins_at_fermi_level_per_eV_per_atom": 0.25, "electron_phonon_coupling_lambda": 0.37, "transport_electron_phonon_coupling": 0.37, "phonon_energy_below_which_half_of_the_transport_coupling_lies_meV": 12, "phonon_energy_below_which_half_of_the_resistivity_at_77K_lies_meV": 9.8}, "ground_state": {"method": "r²SCAN", "program": "dft", "energy_above_hull_meV_per_atom": 0, "magnetic_order": "none"}, "notes_on_the_results": {"notes": ["In μΩ cm, the resistivity is 1207 times the transport coupling, λ_tr, over the square of the plasma energy in eV, times 0.97 for how fully 300 K excites the phonons, and times 1.01 for the rest: the current favours the states that scatter least, and the bands change within kT of the Fermi level. The rise with temperature and the value at 77 K are by Ziman's formula, which at 77 K lay 10 to 80% above the full Boltzmann equation in our tests.", "The mean free path isn't scaled to the converged plasma energy, and its convergence with the mesh for the Fermi surface wasn't checked. With an eighth of the points on the mesh for the Fermi surface, the resistivity comes out within 1%, and the wire's differs by under 1%. The full mesh's density of states is within 3% of the converged one. The phonons' own mesh wasn't refined. At q = (0.5, 0.5, 0.5) in the reciprocal axes of the cell that is given, where a distortion would double the primitive cell, the phonons are merely interpolated, so an instability there could be missed."]}, "run_times": {"this_property": ["r²SCAN single point, 2 runs (6 atoms): 6 s (5×5×5 k-mesh) and 16 s (1,024 k-points) on 4 vCPUs (Intel Xeon).", "r²SCAN relaxation (6 atoms, 432 k-points, 2 steps): 8 s on 4 vCPUs (Intel Xeon).", "r²SCAN DFPT electron–phonon coupling with its ground state, Boltzmann resistivity and Eliashberg equations (6 atoms, 432 k-points, 16-point q-mesh, 8,192-point fine k- and q-mesh): 16 min on 16 vCPUs (Intel Xeon).", "Together these used 4.2 vCPU-hours."]}}